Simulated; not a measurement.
{"formula": "RbSrRhF6", "space_group": "Imma", "property": "electric field gradients and quadrupole couplings", "method": {"name": "r²SCAN", "program": "dft", "known_error": "In our tests on 74 crystals, 83 quadrupole couplings of various elements lay typically 10% from the measured ones, and within 25% four times in five, though small ones can be far off."}, "notes": ["The gradients are for atoms at rest. Vzz is the tensor's principal value of largest size. A coupling is the size of eQVzz/h, for the isotope's tabulated quadrupole moment Q (Stone, IAEA, INDC(NDS)-0833, 2021). A site's number counts its element's sites in the structure's order.", "The remaining notes are on the crystal's structure and ground state.", "In our tests on compounds of Rh, Ir, Pd, Pt or Au with oxygen or a halogen, the gap in r²SCAN was typically 30 to 50% narrower than HSE06's, which may itself be too wide."], "values": {"sites": {"Rb": {"Vzz_1e21_V_per_m2": 3.63, "asymmetry": 0.17, "Vzz_axis": "along a", "isotope": "87Rb", "quadrupole_coupling_size_MHz": 11.7, "highest_NQR_line_MHz": 5.89}, "Sr": {"Vzz_1e21_V_per_m2": 8.03, "asymmetry": 0.76, "isotope": "87Sr", "quadrupole_coupling_size_MHz": 59.2, "highest_NQR_line_MHz": 9.39}, "Rh": {"Vzz_1e21_V_per_m2": 12.0, "asymmetry": 0.1}, "F1": {"Vzz_1e21_V_per_m2": 14.2, "asymmetry": 0.63}, "F2": {"Vzz_1e21_V_per_m2": -0.25, "asymmetry": 0.14}, "F3": {"Vzz_1e21_V_per_m2": 14.7, "asymmetry": 0.08}}}, "structure": {"cell": {"a": 7.366, "b": 8.04, "c": 10.269}, "sites": [["Rb", "4e", 0, 0.25, 0.5958], ["Sr", "4a", 0, 0, 0], ["Rh", "4c", 0.25, 0.25, 0.25], ["F", "4e", 0, 0.25, 0.1757], ["F", "4e", 0, 0.25, 0.8785], ["F", "16j", 0.2111, 0.0763, 0.3827]], "relaxed_in": "r²SCAN", "starting_structure": "a calculated one from the Alexandria database"}, "ground_state": {"method": "r²SCAN", "program": "dft", "energy_above_hull_meV_per_atom": 34, "magnetic_order": "none"}, "run_times": {"this_property": ["r²SCAN single point with electric field gradients (18 atoms, 5×5×5 k-mesh): 19 s on 4 vCPUs (Intel Xeon)."]}}